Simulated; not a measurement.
{"material": "amorphous Bi₅₅Al₂₃Nb₂₂ oxide", "family": "optical oxide films and glasses", "design": {"base": "Bi", "second": "Nb", "second_percent": 22, "third": "Al", "third_percent": 23, "fourth": null, "fourth_percent": 0}, "nominal_atomic_percent": {"Al": 8.46, "Bi": 20.22, "Nb": 8.09, "O": 63.24}, "method": "One cell of this glass, which learned potentials quenched from the melt and DFT then relaxed. One cell's values scatter about the glass's. Springs kept the hot anions from pairing. So fast a quench leaves more disorder than a real glass has, and the composition may really crystallise or unmix. VASP then calculated the cells in r²SCAN+rVV10 at one k-point, without spin. A cell counts as relaxed if no force is over 0.15 eV/Å. A learned potential proposes how the ions follow a strain or a field, and directions in which it slides are pinned. That can leave one cell's modulus a fifth too high. The moduli are Voigt's averages, an upper bound. Neighbours are counted within 1.32 times the cation's usual distance to its three nearest anions, and their means are over the cations. The mean bond length averages each kind of bond's median. The formation energy is from the elements' crystals and molecules, whose runs had their own cutoff and k-meshes, with no correction. The electrons' responses are plain r²SCAN's. ε∞ and the Born charges are from our DFT code, by perturbation theory on a 3×3×3 mesh, and the ions' part of κ from its r²SCAN+rVV10 forces at one k-point. For the charges and the ions' part, our DFT code first relaxed each cell's atoms and volume again, in r²SCAN+rVV10. ε∞, the other values and any relaxed structure shown are of the cells as VASP had relaxed them. The spectrum is VASP's, of independent electrons on a 2×2×2 mesh, with the empty bands raised by HSE06's shift. Tauc's line is fitted where α is 30,000 to 200,000 per cm, and no gap is given where it ends well below the cells' lowest transitions. The index is at 633 nm, from our DFT code's ε∞, with that spectrum's dispersion.", "check_against_measurements": {"summary": "Against measurements on dense films and bulk glasses of oxides and oxynitrides, this method's mean error, and its root-mean-square error in a change, were: density 1% low and 5% (45 cases); Young's modulus 18% low and 21% (29 cases); index 1% high and 3% (34 cases); dielectric constant κ 3% low and 37% (76 cases); Tauc gap 13% low and 23% (31 cases, and 1 with no value). Over amorphous materials of all sorts, they were 1% high and 2% for 50 bond lengths, and 1% high and 13% for 53 coordination numbers. No formation energy or thermal conductivity was compared. Those cases had ε∞, the Born charges and the forces from VASP, so the index and κ with our DFT code's haven't been compared with measurements.", "properties": {"density": {"bar": "met", "least_change_taken_as_resolved": "12%"}, "Young's modulus": {"bar": "missed, with an error in a change of 21% (23% among films), against a bar of 11% and 64% for predicting no change", "least_change_taken_as_resolved": "26%"}, "refractive index": {"bar": "missed, with an error in a change of 4.1% among films, against a bar of 3.5% and 19% for predicting no change", "least_change_taken_as_resolved": "7%"}, "dielectric constant κ": {"bar": "missed, with an error in a change of 37% (45% among films), against a bar of 15% and 90% for predicting no change", "least_change_taken_as_resolved": "57%"}, "Tauc gap": {"bar": "missed, with an error in a change of 23%, against a bar of 9% and 39% for predicting no change", "least_change_taken_as_resolved": "26%"}, "mean bond length": {"bar": "missed, with an error in a change of 2.7% among films, against a bar of 2% and 22% for predicting no change", "least_change_taken_as_resolved": "4%"}, "mean coordination number": {"bar": "missed, with an error in a change of 13% (15% among films), against a bar of 10% and 69% for predicting no change", "least_change_taken_as_resolved": "17%"}}}, "atoms_in_the_cell": {"Al": 9, "Bi": 19, "Nb": 8, "O": 62}, "density_g_per_cm3": 6.771, "youngs_modulus_gpa": 70.497, "mean_coordination": 5.472, "mean_bond_length_angstrom": 2.122, "formation_energy_ev_per_atom": -2.221, "static_dielectric_constant": 27.362, "refractive_index": 2.254, "tauc_gap_ev": 3.735, "bulk_modulus_gpa": 48.467, "shear_modulus_gpa": 28.029, "electronic_dielectric_constant": 4.777, "hse06_gap_between_levels_at_gamma_ev": 3.76, "failures": [], "structure_from_the_learned_potential": {"cubic_cell_side_angstrom": 11.402, "positions_angstrom": {"Al": [[7.599, 10.406, 6.525], [9.053, 7.663, 7.186], [0.399, 2.94, 6.148], [6.798, 6.287, 5.018], [4.707, 10.099, 9.527], [7.936, 11.167, 2.565], [6.574, 9.213, 3.921], [9.8, 1.19, 5.128], [5.242, 7.484, 10.758]], "Bi": [[4.801, 1.204, 3.084], [9.844, 6.137, 10.385], [1.919, 0.203, 11.232], [7.846, 7.289, 1.801], [10.278, 4.817, 4.015], [9.942, 9.454, 4.322], [2.381, 3.265, 1.545], [1.602, 0.865, 4.373], [1.729, 7.532, 10.665], [3.99, 6.974, 2.44], [5.807, 6.405, 7.832], [10.459, 2.004, 8.769], [5.794, 1.183, 11.127], [2.421, 2.244, 8.554], [9.399, 1.839, 0.979], [7.064, 2.0, 6.35], [2.707, 7.353, 5.535], [0.491, 10.034, 7.239], [3.679, 4.117, 5.342]], "Nb": [[5.377, 4.476, 0.185], [10.341, 9.929, 0.208], [4.3, 10.418, 6.092], [7.975, 9.197, 9.69], [7.618, 3.623, 9.493], [7.458, 3.439, 3.194], [0.351, 7.15, 2.375], [0.51, 5.81, 7.333]], "O": [[6.805, 4.61, 8.081], [7.833, 9.408, 5.131], [6.605, 7.665, 9.686], [1.191, 7.791, 3.958], [6.505, 7.406, 3.689], [4.063, 8.75, 10.465], [6.441, 10.341, 10.015], [6.4, 4.317, 1.849], [7.933, 2.13, 8.324], [1.014, 0.675, 8.495], [7.922, 9.24, 2.605], [4.391, 2.79, 0.769], [9.213, 7.594, 8.957], [11.206, 0.228, 0.28], [10.316, 2.169, 6.715], [1.762, 2.233, 10.609], [6.291, 10.895, 3.277], [10.937, 9.032, 1.755], [7.704, 5.024, 4.253], [1.113, 7.611, 7.023], [0.529, 5.298, 2.683], [7.56, 1.601, 2.222], [5.305, 5.713, 5.738], [7.174, 4.948, 10.898], [7.935, 2.155, 10.905], [0.43, 9.209, 10.554], [0.446, 4.628, 5.701], [7.826, 9.243, 7.784], [2.576, 5.53, 6.83], [2.372, 10.161, 6.012], [0.072, 6.709, 0.394], [8.495, 2.513, 4.743], [2.997, 2.776, 3.549], [6.049, 11.284, 6.573], [9.159, 3.788, 2.317], [4.012, 0.569, 4.953], [8.78, 8.477, 11.4], [9.419, 10.391, 9.807], [8.544, 0.43, 6.285], [5.001, 9.16, 4.949], [9.941, 6.941, 3.141], [9.309, 0.079, 3.694], [1.944, 2.083, 6.102], [10.09, 8.927, 6.469], [4.342, 9.722, 7.859], [7.521, 6.915, 6.53], [5.839, 2.724, 4.127], [0.274, 5.992, 9.216], [10.183, 6.246, 6.832], [0.679, 3.466, 8.023], [5.649, 3.058, 10.077], [9.482, 4.059, 9.466], [11.184, 11.168, 5.499], [3.894, 5.186, 1.381], [3.067, 5.676, 4.093], [4.155, 0.342, 9.944], [8.815, 11.127, 0.996], [4.671, 5.827, 10.379], [2.317, 1.058, 1.714], [5.744, 7.426, 1.029], [2.194, 7.641, 1.392], [11.252, 2.248, 4.439]]}}, "structure_relaxed_by_dft": {"cubic_cell_side_angstrom": 11.341, "positions_angstrom": {"Al": [[7.53, 10.352, 6.474], [9.016, 7.591, 7.141], [0.403, 2.91, 6.139], [6.755, 6.259, 5.004], [4.696, 10.062, 9.428], [7.852, 11.115, 2.521], [6.517, 9.157, 3.86], [9.731, 1.187, 5.102], [5.219, 7.478, 10.696]], "Bi": [[4.712, 1.237, 2.997], [9.777, 6.095, 10.358], [1.945, 0.192, 11.105], [7.832, 7.193, 1.804], [10.232, 4.732, 4.044], [9.868, 9.408, 4.232], [2.353, 3.248, 1.506], [1.586, 0.817, 4.355], [1.722, 7.474, 10.607], [3.973, 6.937, 2.456], [5.736, 6.401, 7.816], [10.406, 1.963, 8.766], [5.811, 1.162, 11.064], [2.462, 2.255, 8.517], [9.369, 1.839, 1.001], [6.992, 2.002, 6.325], [2.745, 7.277, 5.569], [0.449, 9.92, 7.194], [3.682, 4.035, 5.315]], "Nb": [[5.351, 4.499, 0.179], [10.313, 9.888, 0.233], [4.247, 10.338, 6.016], [7.977, 9.179, 9.62], [7.566, 3.615, 9.416], [7.377, 3.454, 3.17], [0.379, 7.085, 2.405], [0.529, 5.738, 7.338]], "O": [[6.75, 4.571, 7.992], [7.764, 9.362, 5.08], [6.579, 7.653, 9.623], [1.233, 7.725, 3.976], [6.472, 7.346, 3.643], [4.053, 8.758, 10.431], [6.423, 10.335, 9.913], [6.352, 4.432, 1.866], [7.834, 2.059, 8.32], [1.056, 0.67, 8.568], [7.909, 9.178, 2.578], [4.43, 2.798, 0.822], [9.194, 7.571, 8.91], [11.168, 0.257, 0.314], [10.252, 2.15, 6.7], [1.836, 2.287, 10.602], [6.199, 10.801, 3.17], [10.907, 9.021, 1.784], [7.687, 5.008, 4.259], [1.114, 7.56, 7.055], [0.556, 5.238, 2.686], [7.454, 1.623, 2.209], [5.242, 5.708, 5.696], [7.155, 4.955, 10.822], [7.89, 2.158, 10.861], [0.43, 9.178, 10.48], [0.502, 4.593, 5.679], [7.815, 9.194, 7.72], [2.574, 5.464, 6.871], [2.319, 10.084, 5.948], [0.057, 6.687, 0.427], [8.435, 2.521, 4.715], [2.959, 2.739, 3.545], [5.976, 11.226, 6.525], [9.097, 3.782, 2.298], [3.949, 0.543, 4.89], [8.772, 8.44, 11.333], [9.411, 10.382, 9.727], [8.479, 0.429, 6.239], [4.947, 9.075, 4.874], [9.902, 6.911, 3.156], [9.229, 0.119, 3.635], [1.935, 2.029, 6.106], [10.053, 8.827, 6.386], [4.312, 9.613, 7.783], [7.475, 6.882, 6.503], [5.749, 2.793, 4.113], [0.295, 5.936, 9.234], [10.13, 6.154, 6.825], [0.675, 3.455, 8.0], [5.611, 3.078, 10.039], [9.44, 4.013, 9.413], [11.097, 11.118, 5.46], [3.802, 5.177, 1.309], [3.046, 5.614, 4.078], [4.124, 0.37, 9.821], [8.731, 11.078, 0.955], [4.645, 5.831, 10.275], [2.426, 1.002, 1.706], [5.721, 7.331, 1.014], [2.178, 7.64, 1.408], [11.175, 2.267, 4.419]]}}, "run_times": ["r²SCAN response to a field in our DFT code, 8 runs (98 to 103 atoms): 32 to 40 s each on one H100.", "r²SCAN+rVV10 relaxation in our DFT code, 4 runs (98 to 103 atoms): 79 to 239 s each on 8 vCPUs (AMD EPYC, Intel Xeon).", "r²SCAN+rVV10 force constants in our DFT code, along moves proposed by the learned potential PET-MAD-S 1.6, 4 runs (98 to 103 atoms): 169 to 536 s each on 8 vCPUs (AMD EPYC, Intel Xeon)."]}